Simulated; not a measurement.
{"formula": "HfNiSn", "space_group": "F-43m", "property": "a structure, formation energy and energy above competing phases from up to four learned potentials", "method": {"name": "a look by learned potentials, starting from the crystal as relaxed in r²SCAN", "program": "UPET 0.3.1; MACE 0.3.16; ASE 3.30", "run_in": "the learned potential PET-OMATPES", "as_run": ["Learned potentials relaxed the crystal again, with its symmetry kept, so the structure and all values here come from their relaxations and not from DFT's. They give no moments and no gap. This is PET-OMATPES's structure."], "in_general": "Up to four learned potentials, and not DFT, relax the crystal, its elements and its likeliest competing phases: PET-MAD 1.6 and PET-OMATPES, which learned r²SCAN, and PET-OMat and MACE-MPA-0, which learned PBE. The first that suits it gives the values. None has dispersion or tells magnetic orders apart. For nine in ten dense, nonmagnetic crystals, volume was within 1% of r²SCAN's, and energy above competing phases within 25 meV per atom. ASE relaxes each structure, and our own scripts compare their energies. A gas is taken as a solid, with a fixed correction to r²SCAN's gas in the potentials that learned that functional."}, "notes": ["potential | learned from | space group | volume (Å³ per atom) | formation energy (eV per atom) | height above the lowest mixture (meV per atom)", "Fixed settings of the potentials' relaxations of a crystal and its competing phases, unless a run says otherwise: BFGS moves the atoms and the cell together, in steps of up to 0.15 Å, until the forces are under 0.003 eV/Å or ten energies in a row lie within 0.04 meV per atom. It stops after 300 steps, or fewer in a cell of over 20 atoms, and has then settled only if its energy moved by under 2 meV per atom in the last fifth of those steps."], "caution": "Some of these results are doubtful; see the notes after them.", "structure": {"cell": {"a": 6.077}, "sites": [["Hf", "4a", 0, 0, 0], ["Ni", "4c", 0.25, 0.25, 0.25], ["Sn", "4b", 0.5, 0.5, 0.5]], "relaxed_in": "r²SCAN", "starting_structure": "a calculated one from the Materials Project"}, "values": {"volume_in_a_learned_potential_at_its_own_relaxed_structure_in_Å³_per_atom": 18.65, "formation_energy_in_a_learned_potential_at_its_own_relaxed_structures_in_eV_per_atom": -0.683, "energy_above_competing_phases_in_a_learned_potential_at_its_own_relaxed_structures_in_meV_per_atom": -195}, "notes_on_the_results": {"notes": ["Learned potentials relaxed the crystal again, with its symmetry kept, so the structure and all values here come from their relaxations and not from DFT's. They give no moments and no gap. This is PET-OMATPES's structure.", "Relaxed HfNiSn: space group F-43m, 3 atoms in the primitive cell, 18.65 Å³ per atom, 10.56 g/cm³", "{\"group\": \"F-43m\", \"cell\": {\"a\": 6.071}, \"sites\": [[\"Hf\", \"4a\", 0, 0, 0], [\"Ni\", \"4c\", 0.25, 0.25, 0.25], [\"Sn\", \"4b\", 0.5, 0.5, 0.5]]}", "Neighbours: Hf has 4 Ni at 2.63 Å and 6 Sn at 3.04 Å. Ni has 4 Hf at 2.63 Å and 4 Sn at 2.63 Å. Sn has 4 Ni at 2.63 Å and 6 Hf at 3.04 Å.", "PET-OMATPES | r²SCAN | F-43m | 18.65 | −0.683 | −195", "PET-OMat | PBE | F-43m | 18.94 | −0.634 | −160", "MACE-MPA-0 | PBE | F-43m | 18.98 | −0.629 | −139", "Each potential's energies are on its own scale. It relaxed the elements too, and the listed phases that were likeliest to compete: 7 compounds of other formulas. In PET-OMATPES the energy above these competing phases is −195 meV per atom, which is the height above the mixture.", "PET-MAD is left out, since it learned from calculations without spin. Given the above, the following numbers count as no result, and can be far off. PET-MAD gave a volume of 18.60 Å³ per atom, a formation energy of −0.717 eV per atom and a height of −198 meV per atom above the lowest mixture.", "In PET-OMATPES and PET-OMat, the lowest mixture is 83% Hf₂Ni₂Sn (from the Materials Project, space group P4_2/mnm) and 17% elemental Sn (space group Fd-3m), by atoms. In MACE-MPA-0 and PET-MAD, it is 42% Hf₂Ni₂Sn (from the Materials Project, space group P4_2/mnm), 33% Ni₂HfSn (from OQMD, space group P6_3/mmc) and 25% HfSn₂ (structure by analogy, space group Fddd), by atoms.", "Relaxing the crystal took 2 steps in PET-OMATPES (from PET-OMat's result), 2 steps in PET-OMat and 2 steps in MACE-MPA-0."]}, "run_times": {"this_calculation": ["The learned potentials MACE-MPA-0, PET-MAD, PET-OMat and PET-OMATPES, relaxation in each, 13 runs: from 18 s (2 atoms) to 32 s (20 atoms) on 4 vCPUs (AMD EPYC), summing to 5.3 min."]}}